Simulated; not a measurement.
{"formula": "Ac4FeOS6", "space_group": "Cm", "property": "relaxed structure and formation energy", "method": {"name": "r²SCAN", "program": "dft", "known_error": "On compounds other than oxides and halides in our tests, it missed measured formation enthalpies by 0.06 eV per atom and volumes by 1.6% on average."}, "notes": ["A learned potential took the relaxation's first steps, and DFT finished it. No distortion of lower symmetry was looked for, except any that an order of spins or orbitals brings, so the crystal may be unstable against one.", "The values with spin–orbit coupling rest on a further run, with no atom moved and the spins started along c. All the others leave it out.", "The hull is built from a list of measured and predicted phases of these elements, in the same method. Most of those were relaxed by a learned potential and then loosely by DFT, which in a few left the potential's cell as it was.", "In our tests the cohesive energies of 22 transition metals missed by 0.4 eV per atom on average, and a compound carries its elements' errors in proportion.", "A label such as Fe1 counts that element's sites, in the structure's order.", "Actinium has no stable isotope, so this crystal is radioactive.", "Its gap is called direct or indirect in the zone of the magnetic cell, which is twice as large as the crystal's primitive cell and folds its bands.", "r²SCAN can choose the wrong magnetic order, or give one to a crystal that really has none."], "caution": "Some of these results are doubtful; see the notes after them.", "structure": {"cell": {"a": 16.982, "b": 9.734, "c": 7.254, "beta": 90.82}, "sites": [["Fe", "2a", 0, 0, 0], ["Fe", "2a", 0.0051, 0, 0.6559], ["Ac", "2a", 0.1968, 0, 0.4201], ["Ac", "2a", 0.3369, 0, 0.9573], ["Ac", "2a", 0.6632, 0, 0.4603], ["Ac", "2a", 0.8001, 0, 0.9281], ["Ac", "4b", 0.0968, 0.2967, 0.922], ["Ac", "4b", 0.4019, 0.2079, 0.4256], ["O", "2a", 0.3334, 0, 0.3036], ["O", "2a", 0.6654, 0, 0.8031], ["S", "2a", 0.1294, 0, 0.0168], ["S", "2a", 0.4715, 0, 0.7008], ["S", "2a", 0.5273, 0, 0.2019], ["S", "2a", 0.8782, 0, 0.5545], ["S", "4b", 0.0653, 0.1913, 0.5369], ["S", "4b", 0.2337, 0.2959, 0.2066], ["S", "4b", 0.266, 0.205, 0.7023], ["S", "4b", 0.4334, 0.3044, 0.0316]], "relaxed_in": "r²SCAN", "before_relaxation": {"source": "a guess, made by putting other elements into another crystal's structure, and relaxing or resizing it with learned potentials", "space_group": "P3m1", "cell": {"a": 9.772, "c": 7.254}, "sites": [["Fe", "1a", 0, 0, 0], ["Fe", "1a", 0, 0, 0.3455], ["Ac", "1b", "1/3", "2/3", 0.04], ["Ac", "1c", "2/3", "1/3", 0.5364], ["Ac", "3d", 0.1957, 0.8043, 0.5719], ["Ac", "3d", 0.8025, 0.1975, 0.0705], ["O", "1b", "1/3", "2/3", 0.692], ["O", "1c", "2/3", "1/3", 0.1927], ["S", "3d", 0.131, 0.869, 0.9708], ["S", "3d", 0.4701, 0.5299, 0.2949], ["S", "3d", 0.53, 0.47, 0.7909], ["S", "3d", 0.8733, 0.1267, 0.4537]]}}, "values": {"formation_energy_eV_per_atom": -2.386, "energy_above_hull_meV_per_atom": 8, "cohesive_energy_eV_per_atom": 5.66, "band_gap_eV": 0.53, "gap_is_direct": false, "least_direct_gap_eV": 0.57, "density_g_per_cm3": 6.49, "volume_Å3_per_atom": 24.98, "magnetic_order": "antiferromagnetic", "kind_of_order_is_decided_in_this_method": true, "net_moment_μB_per_formula_unit": 0.0, "formation_energy_with_spin_orbit_eV_per_atom": -2.381, "band_gap_with_spin_orbit_eV": 0.53, "dimensions_of_bonding": 3, "is_polar": true, "nearest_neighbours_Å": {"Fe–S": 2.2, "Ac–O": 2.45, "Ac–S": 2.95}, "neighbours": {"Fe1": "3 S (1 at 2.20 and 2 at 2.23 Å), 1 Fe at 2.50 Å and 3 Ac (2 at 3.37 and 1 at 3.43 Å)", "Fe2": "3 S (1 at 2.27 and 2 at 2.30 Å) and 1 Fe at 2.50 Å [FeS₃, with angles of 108°]", "Ac1 and Ac6": "1 O at 2.48 to 2.49 Å and 7 S at 3.02 to 3.37 Å", "Ac2": "1 O at 2.51 Å and 7 S (3 at 2.96 to 2.97 and 4 at 3.43 to 3.66 Å) [2 more S at 3.84 Å]", "Ac3": "1 O at 2.49 Å and 9 S (3 at 2.95 to 2.97 and 6 at 3.48 to 3.78 Å)", "Ac4 and Ac5": "1 O at 2.45 to 2.46 Å, 7 S at 3.02 to 3.42 Å and 1 Fe at 3.37 to 3.43 Å", "O1": "4 Ac (1 at 2.48, 2 at 2.49 and 1 at 2.51 Å)", "O2": "4 Ac (1 at 2.45, 2 at 2.46 and 1 at 2.49 Å)", "S1 and S5": "1 Fe at 2.20 to 2.30 Å and 4 Ac (3 at 3.02 to 3.13 and 1 at 3.48 to 3.56 Å)", "S2": "6 Ac (5 at 2.97 to 3.30 and 1 at 3.71 Å)", "S3": "6 Ac at 2.95 to 3.66 Å", "S4": "1 Fe at 2.27 Å and 3 Ac (2 at 3.02 and 1 at 3.03 Å)", "S6 and S7": "5 Ac at 2.96 to 3.42 Å", "S8": "1 Fe at 2.23 Å and 4 Ac (1 at 3.04, 2 at 3.06 and 1 at 3.43 Å)"}, "shortest_distances_of_other_pairs_Å": {"Ac–Ac": 3.96}, "lowest_mixture_of_other_formulas": [{"formula": "Ac2S3", "space_group": "Pnma", "share_of_atoms": 0.417, "formation_energy_eV_per_atom": -2.536, "structure_is_by_analogy": true}, {"formula": "Ac2OS2", "space_group": "P2_1/c", "share_of_atoms": 0.417, "formation_energy_eV_per_atom": -2.991, "structure_is_by_analogy": true}, {"formula": "FeS", "space_group": "P4/nmm", "share_of_atoms": 0.167, "formation_energy_eV_per_atom": -0.55, "structure_is_from": "the Materials Project"}], "energy_above_that_mixture_meV_per_atom": 8}, "notes_on_the_results": {"notes": ["The crystal's relaxation began in space group P3m1 with 24 atoms in the primitive cell, and didn't keep that symmetry.", "Through its 3 S, each Fe shares edges with 3 Ac, and corners with 6 Ac. Through its 1 O and 7 to 9 S, each Ac shares faces with 3 to 9 Ac, edges with 0 to 1 Fe and 3 to 8 Ac, and corners with 1 to 3 Fe and 4 to 6 Ac.", "The formation energy is relative to ferromagnetic bcc Fe, fcc Ac, O₂ molecules and orthorhombic S₈.", "Another structure of this formula, one built by analogy with a form of Nd₄FeOS₆, in space group P6_3mc, lies 3 meV per atom above the crystal, which counts as a tie, and has nearly the same volume.", "Without a U, the gap in r²SCAN of a compound with moments on an open d shell can be several times too narrow."]}, "run_times": {"relaxation_and_ground_state": ["The learned potential PET-OMat, first guess at the structure, which DFT may not use (24 atoms): 11 s on 4 vCPUs (Intel Xeon).", "r²SCAN single point, 2 runs (24 atoms): 3.0 min (80 k-points, light settings) and 3.0 min (18 k-points, spin-polarised) on 4 vCPUs (Intel Xeon).", "r²SCAN single point, 21 runs (spin-polarised): from 59 s (24 atoms, 80 k-points, light settings) to 8.6 min (48 atoms, 36 k-points, light settings) on 16 vCPUs (Intel Xeon), summing to 81 min.", "r²SCAN relaxation, 4 runs (spin-polarised): from 7.9 min (24 atoms, 72 k-points, 8 steps) to 25 min (48 atoms, 18 k-points, 9 steps) on 16 vCPUs (Intel Xeon), summing to 67 min.", "r²SCAN single point with band energies, 3 runs (48 atoms, spin-polarised): from 4.9 min (16 k-points, bands at 8 k-points) to 28 min (36 k-points, bands at 46 k-points) on 16 vCPUs (Intel Xeon), summing to 42 min.", "r²SCAN+SOC single point with band energies (48 atoms, 16 k-points, bands at 8 k-points): 76 min on 16 vCPUs (Intel Xeon).", "Together these used 71 vCPU-hours."]}}